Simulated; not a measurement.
{"formula": "Ca2SnGe2", "space_group": "P4/mbm", "property": "plasma frequency and Fermi velocity", "method": {"name": "r²SCAN", "program": "The DFT code and BoltzTraP2 26.3.1", "known_error": "In our tests on 28 metals, its plasma frequencies missed the measured ones by 13% in the median and were mostly too high, most of all in the magnets Fe and FeSn, at 1.7 and 2.6 times the measured."}, "notes": ["BoltzTraP2 interpolated the bands from 225 irreducible k-points. The sums over the Fermi surface are at 300 K, without spin–orbit coupling. The plasma frequency is Drude's, unscreened. All electrons are taken to have one mean free path λ, which isn't calculated. Correlations that make electrons heavier are left out."], "values": {"plasma_frequency_eV": 4.06, "rms_fermi_velocity_1e5_m_per_s": 6.29, "resistivity_times_mean_free_path_1e-16_ohm_m2": 20.2, "lowest_plasma_frequency_eV": 3.31, "highest_plasma_frequency_eV": 4.38, "resistivity_times_mean_free_path_along_best_axis_1e-16_ohm_m2": 18.2, "resistivity_times_mean_free_path_along_worst_axis_1e-16_ohm_m2": 25.6}, "structure": {"cell": {"a": 7.415, "c": 4.457}, "sites": [["Ca", "4g", 0.1772, 0.6772, 0], ["Sn", "2b", 0, 0, 0.5], ["Ge", "4h", 0.381, 0.881, 0.5]], "relaxed_in": "r²SCAN", "starting_structure": "a calculated one from the Materials Project"}, "ground_state": {"method": "r²SCAN", "program": "dft", "energy_above_hull_meV_per_atom": 19, "magnetic_order": "none"}, "notes_on_the_results": {"notes": ["The plasma frequency is 4.38 eV in the ab plane and 3.31 along c, with a root mean square of 4.06.", "The resistivity times λ is 18.2 × 10⁻¹⁶ Ω m² in the ab plane and 25.6 along c, with a harmonic mean of 20.2."]}, "run_times": {"this_property": ["r²SCAN single point with band energies (10 atoms, 180 k-points, bands at 42 k-points): 15 s on 4 vCPUs (AMD EPYC).", "r²SCAN single point with band energies, 4 runs (10 atoms, 180 k-points): from 6 s (bands at 100 k-points) to 14 s (bands at 320 k-points) on 16 vCPUs (AMD EPYC), summing to 44 s.", "BoltzTraP2, band interpolation and Boltzmann transport, 3 runs (10 atoms, 7 bands): from 7 s (42 irreducible k-points) to 10 s (225 irreducible k-points) on 4 vCPUs (AMD EPYC), summing to 24 s.", "Together these used 14 vCPU-minutes."]}}